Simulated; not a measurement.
{"formula": "Sr3Cu2In3", "space_group": "C2/m", "property": "Bader charges", "method": {"name": "r²SCAN, with Bader's analysis of the density", "program": "our DFT code", "known_error": "In our tests on over 100 crystals, our DFT code's and VASP's mean charges of an element differed by 0.01 e in the median, and by about 0.3 e at most, in perchlorates, where our DFT code's match a calculation with all the electrons."}, "notes": ["Sites are numbered by element in the order of the structure's list, and are given only where an element's atoms differ by 0.05 e or more.", "A Bader charge is not an oxidation state: in a salt it's usually smaller, and in an alloy it also counts how the atoms share the space.", "Our own script averages the atoms' charges, and gives any maximum of the density on a bond between two like atoms of a non-metal or metalloid to those atoms.", "Electrons between the atoms, as in an electride, count as an atom's unless the density has a maximum there."], "values": {"mean_charges_e": {"Sr": 1.31, "Cu": -0.65, "In": -0.88}, "charges_of_unlike_sites_e": {"In1": -1.14, "In2": -0.75}, "mean_basin_volumes_Å3": {"Sr": 21.7, "Cu": 21.6, "In": 38.8}}, "structure": {"cell": {"a": 18.318, "b": 4.394, "c": 5.676, "beta": 100.16}, "sites": [["Sr", "2a", 0, 0, 0], ["Sr", "4i", 0.1563, 0, 0.5709], ["Cu", "4i", 0.2267, 0, 0.0856], ["In", "2d", 0, 0.5, 0.5], ["In", "4i", 0.3533, 0, 0.9217]], "relaxed_in": "r²SCAN", "starting_structure": "a calculated one from the Alexandria database"}, "ground_state": {"method": "r²SCAN", "program": "our DFT code", "energy_above_hull_meV_per_atom": 49, "magnetic_order": "none"}, "run_times": {"this_property": ["Our DFT code, r²SCAN single point with Bader charges (8 atoms, 450 k-points): 12 s on 16 vCPUs (AMD EPYC)."]}}